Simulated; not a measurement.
{"material": "amorphous As₁₁Se₈₉", "nominal_atomic_percent": {"As": 11.0, "Se": 89.0}, "how_its_cells_were_made": "A learned potential (a NEP) cooled 6 melts of about 100 atoms (starting temperature 1200 K) at 0.7 K/ps, under 0.3 GPa, and another, PET-MAD, annealed them. VASP, in r²SCAN+rVV10 without spin, then relaxed each glass's atoms and volume at 0 K. The melts were cooled under a load, which was chosen to bring six trial glasses near their measured densities. So fast a quench leaves more disorder than a real glass has, and the composition may really crystallise or unmix.", "cell": "Number 1 of 6. One cell's values scatter about the glass's.", "atoms_in_the_cell": {"As": 12, "Se": 92}, "structure": {"method": "A learned potential's quench, last relaxed in r²SCAN+rVV10 by our DFT code.", "cubic_cell_side_angstrom": 14.677, "positions_angstrom": {"As": [[9.19, 8.11, 1.29], [9.32, 8.05, 4.97], [2.64, 1.09, 6.06], [4.0, 5.72, 1.49], [6.99, 6.79, 7.48], [6.49, 3.94, 11.6], [2.37, 7.71, 10.95], [10.69, 3.8, 7.78], [13.37, 3.66, 10.5], [3.86, 14.11, 1.68], [4.26, 8.66, 14.13], [7.27, 6.28, 13.97]], "Se": [[3.84, 8.12, 1.77], [9.31, 0.42, 7.94], [1.82, 5.37, 0.43], [11.93, 13.01, 11.07], [14.58, 5.18, 11.92], [12.05, 5.21, 9.21], [6.75, 0.09, 14.16], [14.33, 13.77, 6.55], [10.75, 1.81, 9.13], [12.35, 2.56, 13.97], [6.85, 11.2, 11.68], [14.42, 8.51, 1.0], [8.48, 12.03, 3.55], [13.27, 11.79, 7.23], [12.9, 11.64, 0.86], [11.58, 3.78, 12.11], [5.63, 12.69, 6.01], [0.76, 1.98, 4.71], [7.04, 12.73, 7.89], [2.09, 5.3, 11.04], [12.26, 2.99, 6.16], [7.68, 1.92, 11.17], [3.3, 4.98, 3.71], [0.85, 6.05, 7.62], [4.86, 6.4, 4.71], [0.13, 6.64, 5.46], [6.98, 4.4, 7.33], [6.63, 1.5, 9.1], [3.13, 1.87, 10.97], [0.37, 10.49, 10.04], [0.8, 3.73, 7.76], [2.01, 8.49, 13.18], [10.82, 0.13, 12.0], [9.75, 0.86, 3.52], [6.0, 0.6, 1.65], [0.37, 9.82, 4.41], [4.51, 10.63, 11.62], [0.05, 8.21, 10.49], [2.46, 12.58, 4.79], [1.11, 1.83, 13.9], [7.85, 9.24, 12.32], [8.45, 13.14, 14.31], [7.19, 3.88, 13.9], [0.43, 10.4, 7.67], [13.96, 13.46, 14.43], [0.3, 14.19, 10.26], [7.12, 10.16, 3.09], [13.36, 8.98, 3.02], [5.15, 9.72, 8.1], [10.48, 13.39, 6.67], [0.9, 12.24, 13.26], [7.09, 9.0, 5.15], [9.99, 11.8, 10.22], [0.43, 12.13, 3.71], [3.44, 1.56, 13.24], [10.96, 9.86, 9.48], [11.28, 10.72, 14.15], [12.47, 6.62, 5.67], [10.61, 11.04, 3.51], [9.38, 7.2, 7.22], [3.98, 11.24, 9.43], [11.44, 14.59, 4.95], [3.51, 8.04, 7.66], [5.81, 13.98, 9.47], [10.69, 5.1, 1.2], [0.46, 6.41, 1.99], [4.16, 12.22, 3.21], [10.69, 9.95, 5.59], [3.05, 3.14, 7.3], [6.18, 0.32, 5.55], [11.32, 2.18, 2.53], [3.46, 8.2, 5.32], [7.76, 2.81, 3.98], [12.82, 9.52, 12.69], [8.34, 4.54, 5.3], [4.88, 6.48, 13.32], [2.37, 11.5, 0.26], [7.68, 9.58, 0.04], [14.05, 0.58, 8.39], [4.41, 1.35, 4.42], [11.84, 4.64, 4.55], [2.63, 14.43, 10.03], [11.27, 8.42, 11.39], [4.36, 12.69, 14.47], [10.42, 6.9, 14.28], [6.85, 7.14, 9.88], [8.21, 5.49, 10.82], [1.23, 2.46, 1.43], [12.87, 4.37, 0.74], [0.46, 0.58, 2.87], [10.38, 14.45, 14.3], [7.5, 6.35, 1.7]]}}, "density": {"method": "The volume that VASP's r²SCAN+rVV10 gave after the learned potential's quench.", "known_error": "It was about 4% under the measured density in 32 chalcogenide glasses and films.", "g_per_cm3": 4.29}, "thermal_conductivity": {"method": "Calculated by the harmonic theory of Allen and Feldman, in r²SCAN+rVV10 without spin, by our plane-wave PAW DFT code. That relaxed the cell's atoms again at its volume, to 0.003 eV/Å, and found its force constants by perturbation theory, at 300 eV and Γ. They were interpolated to 4×4×4 wavevectors, with the long-ranged forces of the Born charges. A mode's diffusivity sums its couplings to the others by the heat flux, and we gave that sum's delta function a Gaussian's standard deviation of 0.33 meV, which is four spacings of the lower half of the modes. The modes have Bose–Einstein statistics, and the structure is frozen at every temperature. Anharmonicity, the long free paths of sound waves, any electrons' heat and a film's interfaces are left out.", "known_error": "It usually reads low, and it failed its check on changes. For about 35 chalcogenide glasses and films at room temperature, it gave a median of about 0.75 of the measured value, and 0.6 to 1.15 for eight in ten. Most bulk selenides read about 0.7, as did Ge₂Sb₂Te₅, the best-measured film, while one laboratory's films and two Te-rich glasses mostly read high. It followed the changes among bulk Ge–Ga–Se glasses, but among like tellurides it did worse than assuming none. Other temperatures are unchecked, and many such glasses soften or crystallise below 600 K.", "cautions": ["Some of these results are doubtful; see the notes after them."], "at_300_k_w_per_m_k": 0.14, "along_x_y_and_z_at_300_k_w_per_m_k": [0.139, 0.132, 0.149], "by_temperature_w_per_m_k": {"100 K": 0.13, "150 K": 0.136, "200 K": 0.138, "250 K": 0.139, "300 K": 0.14, "400 K": 0.141, "500 K": 0.141, "600 K": 0.141}, "notes_on_the_results": {"cautions": ["In this cell, some interpolated modes away from Γ are imaginary, and are left out."]}}, "dielectric_response": {"method": "Perturbation theory in r²SCAN+rVV10 by our DFT code, on one shifted k-point, with the ions' part from the harmonic modes at Γ. One soft mode can dominate that part in a cell.", "known_error": "These weren't checked against measurements, and defect levels in a quenched cell's gap can inflate them. In 99 chalcogenide cells the electronic constant was a median 6% above that of a method in VASP, and the static one 9%. In this cell, the program warned that the k-points may be too few for this response.", "electronic_dielectric_constant": 7.79, "static_dielectric_constant": 10.1, "mean_born_charges_e": {"As": 1.63, "Se": -0.21}}, "run_times": ["r²SCAN+rVV10 relaxation, perturbation theory with a field and Allen–Feldman sums in our DFT code (104 atoms): 3,350 s on 16 vCPUs (AMD EPYC)."]}